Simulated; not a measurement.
{"film": "amorphous Ga–Zn oxide (Ga:Zn = 1:5)", "defect": "an oxygen vacancy", "method": "Plane-wave PAW DFT in VASP 6.6.1, with the potentials In_d, Ga_d_GW, Zn, O and H, at 450 eV, in a periodic amorphous cell of about 72 metal atoms, made self-consistent at the one k-point (¼, ¼, ¼). Each run begins with a rough one in PBEsol, which in a charged cell gives a BRMIX warning, as it starts from neutral atoms. Every run is a single point at a structure that r²SCAN relaxed in our DFT code, in a cell that a learned potential had quenched. A defect's structure is a minimum from a search about one site. It needn't be the lowest there, nor its charge the stable one. The cell has one defect for about 100 O, and a uniform background cancels any charge. Its O are matched to the perfect film's by the least movement, which also names any vacant site, and a distance from the defect is from the nearest of that site and its H. r²SCAN and LAK are meta-GGAs, and HSE06 is a screened hybrid. A quadrupole coupling, as NMR sees it, is C_Q = eQV_zz/h, where V_zz is the largest principal value in size of the electric field gradient at the nucleus, with the atoms at rest and no spin. η is that tensor's asymmetry, from 0 to 1, and near 1 the sign of C_Q means little. Q is 2.85783 for ²H, −25.58 for ¹⁷O, 772 for ¹¹⁵In, 107 for ⁷¹Ga and 122 for ⁶⁷Zn, in mb (Pyykkö, Mol. Phys. 116, 1328, 2018), the last good to 8%. The cores are frozen, so their polarisation is left out. The atoms described are any H, any hydroxyl's O, the nearest metal to any H on metal and, where electrons are trapped, the nearby metal or pair of metals whose spheres gain most s electrons in r²SCAN. Beside an H, those must also match the metals that hold the electrons in our DFT code. If that leaves no O or no metal, the most changed one is added, which is that within 4 Å whose 1s level the defect moves most, up or down. In, Ga and Zn count as bonded to O within 2.65, 2.35 and 2.5 Å, and to H within 2.45, 2.2 and 2.25, and H to O within 1.3.", "film's_making": "The film is modelled by 7 cubic, periodic and stoichiometric cells of 150 atoms, with no surface and no hydrogen of their own. A learned potential cooled each from a melt, at 30 K/ps from 1,900 to 700 K, at no pressure. Most compositions were cooled more slowly, but those like this one then tend to crystallise. 1 more of this film's cells was dropped for beginning to crystallise. r²SCAN relaxed the cells to zero pressure, though a cube keeps a shear stress of about 1 GPa, and aged them: it put a vacancy (neutral, and +2) or a proton at each O, or a hydride beside each metal atom, relaxed, undid that and relaxed again, and kept any form that was over 0.04 eV lower with no O–O or metal–metal bond. A wider search can still find lower ones. A sputtered or ALD film isn't made so, and its structure may differ.", "known_errors": "Against PySCF's r²SCAN with all electrons in 11 small molecules, the gradients at In, Ga and Zn were on average 10 to 12% too small with the usual potentials, and 2 to 4% with semicore ones, which free the next s and p shells. With either they were about 4% too small at O, and 3% too large at H. In four cells of amorphous InGaZnO₄, semicore potentials raised In's by 10%, Ga's by 9% and Zn's by 4%. No value here is corrected for that. In five defects' cells with the usual potentials, a cutoff of 600 eV or four k-points moved an element's in r²SCAN by under 1% on average. No larger cell was tried, and no second code has repeated a film.", "lab_check": "Against seven measured couplings of Zn, Ga and O in crystalline oxides and hydroxides, r²SCAN's median miss was 20%, which misses our bar of 15%, LAK's 20% and HSE06's 18%. r²SCAN's were 20 to 26% too small at three Ga, 43% at the one Zn, and up to 17% too large at three O. With semicore potentials, which we tried afterwards, its median miss was 18%. We found none at In or H, or in a film.", "series": "Quadrupole couplings: oxygen vacancies in amorphous Ga–Zn oxide (Ga:Zn = 1:5)", "cell": {"name": "cell 4, site 143", "atoms_with_no_defect": "Ga12 Zn60 O78", "side_Å": 12.46, "film's_density_g/cm³": 5.27}, "charge": "0", "metals_about_the_vacant_site_in_the_perfect_film": "Zn4", "atoms_within_4_Å_of_the_defect_or_described_below,_by_their_numbers_in_this_cell,_xyz_in_Å": "the vacant site: 0.00 0.00 0.00; Zn 62: 1.18 -0.39 0.85; Zn 33: -1.39 -0.60 0.31; Zn 53: 0.11 -0.87 -1.65; Zn 45: 0.35 2.29 0.73; O 148: -0.50 2.50 -0.98; O 105: 1.26 1.12 2.31; O 129: -2.85 0.65 0.33; O 134: 2.98 0.11 0.10; O 112: 0.28 0.36 -3.21; O 137: 1.87 -1.59 -2.11; O 144: -2.29 -2.34 0.38; O 99: 1.76 -1.68 2.24; Zn 44: 0.58 2.17 -2.50; O 133: -1.50 -1.59 -2.74; O 138: 2.16 3.02 0.39; O 142: -0.98 2.96 2.06; Zn 27: 3.26 1.94 -0.82; Zn 66: 3.46 -1.38 -1.08; Zn 40: -3.23 1.72 -1.36; Zn 64: -2.80 2.41 1.48", "nuclei": [{"nucleus": "¹⁷O of atom 105", "is": "the most changed O within 4 Å", "neighbours_(and_how_many_O_each_metal_has)": "Zn at 1.98 Å (4 O), Zn at 2.02 Å (4 O), Zn at 2.10 Å (3 O), Zn at 2.16 Å (4 O), Zn at 2.30 Å (4 O)", "from_the_defect_Å": 2.86, "in_the_perfect_film": "Zn at 1.94 Å (4 O), Zn at 1.97 Å (4 O), Zn at 2.03 Å (4 O), Zn at 2.07 Å (5 O)", "moved_from_there_Å": 0.45, "in_the_perfect_film_in_r²SCAN": {"C_Q_MHz": -1.6, "η": 0.31}, "C_Q_MHz": {"r²SCAN": -1.72, "LAK": -1.68, "HSE06": -1.73}, "η": {"r²SCAN": 0.74, "LAK": 0.68, "HSE06": 0.78}}, {"nucleus": "⁶⁷Zn of atom 53", "is": "a metal with a share of the trapped electrons", "neighbours": "O at 1.96, 1.99 and 2.08 Å; nearest metal Zn at 2.48 Å", "from_the_defect_Å": 1.87, "in_the_perfect_film": "O at 1.95, 1.96, 1.99 and 2.02 Å; nearest metal Zn at 2.75 Å", "moved_from_there_Å": 0.2, "s_electrons_gained_in_r²SCAN": 0.05, "in_the_perfect_film_in_r²SCAN": {"C_Q_MHz": 15.9, "η": 0.45}, "C_Q_MHz": {"r²SCAN": 18.0, "LAK": 18.5, "HSE06": 18.6}, "η": {"r²SCAN": 0.3, "LAK": 0.34, "HSE06": 0.35}}, {"nucleus": "⁶⁷Zn of atom 33", "is": "a metal with a share of the trapped electrons", "neighbours": "O at 1.92 and 1.95 Å; nearest metal Zn at 2.48 Å", "from_the_defect_Å": 1.55, "in_the_perfect_film": "O at 1.87, 1.88 and 1.89 Å; nearest metal Zn at 2.88 Å", "moved_from_there_Å": 0.37, "s_electrons_gained_in_r²SCAN": 0.05, "in_the_perfect_film_in_r²SCAN": {"C_Q_MHz": 58.6, "η": 0.07}, "C_Q_MHz": {"r²SCAN": 45.9, "LAK": 46.7, "HSE06": 47.2}, "η": {"r²SCAN": 0.2, "LAK": 0.2, "HSE06": 0.22}}], "other_atoms_within_4_Å": {"columns": "the atom (and its neighbours), its distance from the defect in Å, C_Q in MHz in the perfect film in r²SCAN, the same here in r²SCAN, LAK and HSE06, and η here in r²SCAN", "rows": ["Zn 62 (3 O, was 4 O) 1.51 16.0 11.6 12.2 12.4 0.52", "Zn 45 (4 O) 2.43 11.5 33.2 33.8 33.5 0.11", "O 148 (GaZn2) 2.73 2.44 3.62 3.39 3.77 0.23", "O 129 (Zn4) 2.94 -2.26 1.80 1.70 1.84 0.55", "O 134 (Zn4) 2.98 -0.64 -1.85 -1.79 -1.88 0.51", "O 112 (Zn4) 3.24 -1.57 1.63 1.59 1.65 0.65", "O 137 (Zn4) 3.24 1.99 1.89 1.75 1.94 0.41", "O 144 (Zn4) 3.30 2.72 2.49 2.31 2.58 0.36", "O 99 (Zn4) 3.31 -2.28 2.35 2.19 2.42 0.53", "Zn 44 (4 O) 3.36 -17.1 -15.8 -16.0 -16.4 0.73", "O 133 (Zn4) 3.51 3.11 3.13 2.90 3.23 0.12", "O 138 (Zn4) 3.74 1.22 0.78 0.76 0.82 0.95", "O 142 (Zn4) 3.74 -1.93 -2.52 -2.44 -2.56 0.26", "Zn 27 (4 O) 3.88 16.0 16.8 17.1 17.2 0.37", "Zn 66 (4 O) 3.88 -11.8 -13.1 -13.3 -13.6 0.89", "Zn 40 (4 O) 3.90 -17.4 -17.5 -17.8 -18.3 0.63", "Zn 64 (4 O) 3.98 -15.9 -17.6 -17.9 -18.5 0.78"]}, "run_times": ["r²SCAN ground state, with core levels and field gradients, in VASP, 2 runs (149 to 150 atoms): 283 to 489 s each on 16 vCPUs (AMD EPYC).", "LAK ground state, with core levels and field gradients, in VASP (149 atoms): 434 s on 16 vCPUs (Intel Xeon).", "HSE06 ground state, with core levels and field gradients, in VASP (149 atoms): 2,489 s on 16 vCPUs (AMD EPYC)."]}